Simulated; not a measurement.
{"formula": "Ag2CdSiTe4", "space_group": "I-42m", "property": "point defect", "of": {"defect": "Al on Si's site"}, "method": {"name": "r²SCAN+rVV10 supercell at one k-point, searched from several starting structures in PBEsol, corrected for its size, and set against HSE06's band edges", "program": "VASP 6.6.1, with our DFT code for the band edges and the permittivity, and pydefect 0.10.1 for the correction", "known_error": "Twenty-four acceptors' levels were 0.26 eV from measured ones on average, and mostly too deep; formation energies were 0.5 eV off for Schottky and Frenkel pairs, nearly all in halides, and a like calculation of neutral oxygen vacancies was 0.8 eV off."}, "notes": ["Charges from +1 to −1 were calculated, in a supercell of 48 atoms whose images lie 11.7 Å apart. There, at one mean-value k-point, away from Γ, VASP relaxed seven defect structures with PBEsol, and then, with r²SCAN+rVV10, the best at each charge that the defect held. A relaxation stops, often at its first step in the second functional, once it is predicted to gain under 4 meV more in the first or 8 meV in the second, and that gain is counted. One that runs out of steps may have up to 50 meV left. The size correction (after Kumagai and Oba) uses a static permittivity of 11.0 to 12.1 by axis.", "Only the nearest neighbours are listed, so longer bonds may be left out.", "The remaining notes are on the crystal's structure and ground state.", "r²SCAN+rVV10 puts Cu's and Ag's filled d levels too high, so such a compound's gap is typically 0.6 to 1.1 eV too narrow, and can close.", "With spin–orbit coupling a gap in r²SCAN+rVV10 is usually too narrow, so it needn't be nearer the real one than the gap without."], "caution": "Some of these results are doubtful; see the notes after them.", "structure": {"cell": {"a": 6.269, "c": 12.613}, "sites": [["Ag", "4d", 0, 0.5, 0.25], ["Cd", "2a", 0, 0, 0], ["Si", "2b", 0, 0, 0.5], ["Te", "8i", 0.2276, 0.2276, 0.3785]], "relaxed_in": "r²SCAN+rVV10", "starting_structure": "a calculated one, made by putting other elements into a structure from the Materials Project or the Crystallography Open Database and relaxing it with the learned potential PET-OMat"}, "values": {"host_band_gap_eV": 1.11, "stable_charges": [0, -1], "transition_levels": [{"charges": "0/-1", "above_valence_band_eV": 0.04, "below_conduction_band_eV": 1.07, "kind": "shallow acceptor"}], "formation_energy_with_fermi_level_at_valence_band_top_eV": {"0": 0.67, "-1": 0.71}, "formation_energy_with_fermi_level_in_mid_gap_eV": 0.16, "growth_for_these_energies": {"favours_the_defect": "most", "chemical_potentials_from_elements_at_0_K_eV": {"Al": -1.51, "Si": -0.25}, "in_equilibrium_with": ["the phases into which the crystal would decompose, in its place", "elemental Te", "solid CdTe from the Materials Project", "solid Ag₈SiTe₆ from Alexandria", "solid AgAlSiTe₄ from our own calculations"]}}, "ground_state": {"method": "r²SCAN+rVV10", "program": "our DFT code", "energy_above_hull_meV_per_atom": 13, "magnetic_order": "none"}, "notes_on_the_results": {"notes": ["Aligned by the mean electrostatic potential, HSE06's valence-band top lies 0.29 eV below r²SCAN+rVV10's, and its conduction-band bottom 0.19 eV above r²SCAN+rVV10's, whose gap is 0.64 eV with the supercell's settings. These values leave out spin–orbit coupling, which narrows the ground state's gap by 0.19 eV. Unless it is said below, a deep level stays put while those edges move, so its depth changes by that edge's shift.", "The level (0/−1) is shallow: no deeper state of its hole was found by a search that began in PBEsol, and a hydrogen-like model with a calculated band mass of 0.45 free-electron masses binds it by roughly 0.044 eV.", "At a charge of −1, it has 4 Te at 2.60 Å, where Si had 4 Te at 2.53 Å.", "These energies put the crystal 13 meV per atom above its competing phases of other formulas, which is within the functional's error, so it is taken as level with them, which narrows the chemical potentials' range or fixes them.", "With the Fermi level at the valence-band top, the formation energy is 1.06 eV at a charge of +1. By these runs that charge is never stable, and in a larger cell the defect may not keep it.", "With the Fermi level less than 0.40 eV below the conduction-band bottom its energy is below zero, so it would form until it had pushed the Fermi level back."]}, "run_times": {"this_property": ["Our DFT code, r²SCAN single point, 2 runs (8 atoms): 8 s (36 k-points) and 8 s (147 k-points) on 4 vCPUs (AMD EPYC).", "Our DFT code, r²SCAN single point with band energies, 5 runs (8 atoms): from 7 s (5×5×5 k-mesh, bands at 11 k-points) to 16 s (5×5×5 k-mesh, bands at 61 k-points) on 4 vCPUs, summing to 55 s.", "Our DFT code, HSE06 single point with band energies (8 atoms, 75 k-points, bands at 2 k-points): 79 s on 16 vCPUs (AMD EPYC).", "Our DFT code, HSE06 single point (8 atoms, 75 k-points): 25 s on 16 vCPUs (Intel Xeon 6975P-C).", "Our DFT code, r²SCAN DFPT Γ-point phonons, permittivity and Born charges with their ground state (8 atoms, 147 k-points, further k-points of its own for the field's response): 4.5 min on 4 vCPUs (Intel Xeon 6975P-C).", "pydefect, finite-size charge corrections, 7 runs: 2 to 4 s each on 4 vCPUs (AMD EPYC), summing to 20 s.", "Its runs, timed or not, include those on the perfect crystal, and any on an element, but not those behind its hull of competing phases."]}}